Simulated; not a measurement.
{"series": "Core levels after adsorption of SiH4 on the metals, nitrides and oxides that meet in selective deposition", "what_changes": "the surface", "about": "These values are gathered from the members' own records, and the series may have further members that aren't given here. A pair of members is compared in the methods that have both. The methods disagree on it if two put it in opposite orders, each by more than any stated margin, and it's otherwise too close to tell if one is within that margin. Signs are counted likewise. A percentage is null where the mean size is within the margin. Agreement between methods doesn't show that they're right.", "quantities": [{"quantity": "Si 2p3/2 binding energy from the Fermi level, in eV", "methods_and_checks": ["Plane-wave PAW DFT in VASP 6.6.1, as the difference of total energies with and without a core hole, corrected on a surface for the hole's periodic images. Each functional takes the same structure, which r²SCAN+rVV10 in our DFT code relaxed, mostly from a learned potential's proposal. Each element's binding energies are tied to one measured line, so the functionals' agreement on their size shows little, and it's their changes between members that test them. The runs have a frozen core, and on our test molecules r²SCAN's 2p shifts of Al, Si, P and S were on average 6 to 7% larger than all-electron PySCF's, by up to 0.6 eV, and some metals' were off by as large a share or more. A small shift whose initial- and final-state parts nearly cancel can be off by a larger one. A member with unlike atoms of an element gives the sort that its note names. Unless the quantity names an element, that atom can be of another element from one member to the next, as the one that binds comes first. Outside metals each face has its own zero, its vacuum level, so a change of binding energy between faces includes that of their potentials, and spectra wouldn't show it as it stands. Members can differ in their site and coverage, and their own records have the known errors."], "members": [{"member": "bare Cu(111)", "note": "2p3/2 of Si in SiH4, bonded to 4 H, and to 2 Cu of the surface; its sort is unchecked against measurements", "r²SCAN": 100.1, "RPBE": 100.13, "PBEsol": 100.12}, {"member": "bare Mo(110)", "note": "2p3/2 of Si in SiH4, bonded to 4 H, and to 3 Mo of the surface; its own record has a doubt; its sort is unchecked against measurements", "r²SCAN": 100.09, "RPBE": 100.13, "PBEsol": 100.14}, {"member": "Mo(110), with half a layer of O in threefold hollows (2×1)", "note": "2p3/2 of Si in SiH4, bonded to 4 H; its sort is unchecked against measurements", "r²SCAN": 100.44, "RPBE": 100.45, "PBEsol": 100.33}, {"member": "bare W(110)", "note": "2p3/2 of Si in SiH4, bonded to 4 H, and to 3 W of the surface; its own record has a doubt; its sort is unchecked against measurements", "r²SCAN": 100.18, "RPBE": 100.21, "PBEsol": 100.22}, {"member": "bare TiN(100)", "note": "2p3/2 of Si in SiH4, bonded to 4 H, and to N of the surface; its sort is unchecked against measurements", "r²SCAN": 101.47, "RPBE": 101.36, "PBEsol": 101.28}], "agreement": {"margin": 0.1, "all methods": {"on_each_member's_sign": {"agree": 5, "disagree": 0}, "on_each_pair's_order": {"agree": 7, "disagree": 0, "too_close_to_tell": 3}}, "RPBE against r²SCAN": {"on_each_member's_sign": {"agree": 5, "disagree": 0}, "on_each_pair's_order": {"agree": 7, "disagree": 0, "too_close_to_tell": 3}, "mean_difference": 0.0, "mean_absolute_difference_as_percent_of_the_mean_size": 0.0, "mean_absolute_difference_in_changes_between_members_as_percent_of_their_mean_size": 10.3}, "PBEsol against r²SCAN": {"on_each_member's_sign": {"agree": 5, "disagree": 0}, "on_each_pair's_order": {"agree": 7, "disagree": 0, "too_close_to_tell": 3}, "mean_difference": -0.038, "mean_absolute_difference_as_percent_of_the_mean_size": 0.1, "mean_absolute_difference_in_changes_between_members_as_percent_of_their_mean_size": 20.3}}}, {"quantity": "shift from free SiH4's Si bonded to 4 H, in eV", "methods_and_checks": ["Plane-wave PAW DFT in VASP 6.6.1, as the difference of total energies with and without a core hole, corrected on a surface for the hole's periodic images. Each functional takes the same structure, which r²SCAN+rVV10 in our DFT code relaxed, mostly from a learned potential's proposal. Each element's binding energies are tied to one measured line, so the functionals' agreement on their size shows little, and it's their changes between members that test them. The runs have a frozen core, and on our test molecules r²SCAN's 2p shifts of Al, Si, P and S were on average 6 to 7% larger than all-electron PySCF's, by up to 0.6 eV, and some metals' were off by as large a share or more. A small shift whose initial- and final-state parts nearly cancel can be off by a larger one. A member with unlike atoms of an element gives the sort that its note names. Unless the quantity names an element, that atom can be of another element from one member to the next, as the one that binds comes first. Outside metals each face has its own zero, its vacuum level, so a change of binding energy between faces includes that of their potentials, and spectra wouldn't show it as it stands. Members can differ in their site and coverage, and their own records have the known errors."], "members": [{"member": "bare Cu(111)", "note": "2p3/2 of Si in SiH4, bonded to 4 H, and to 2 Cu of the surface; counted from free SiH4's Si bonded to 4 H; its sort is unchecked against measurements", "r²SCAN": -2.14, "RPBE": -2.36, "PBEsol": -2.06}, {"member": "bare Mo(110)", "note": "2p3/2 of Si in SiH4, bonded to 4 H, and to 3 Mo of the surface; counted from free SiH4's Si bonded to 4 H; its own record has a doubt; its sort is unchecked against measurements", "r²SCAN": -2.38, "RPBE": -2.53, "PBEsol": -2.22}, {"member": "Mo(110), with half a layer of O in threefold hollows (2×1)", "note": "2p3/2 of Si in SiH4, bonded to 4 H; counted from free SiH4's Si bonded to 4 H; its sort is unchecked against measurements", "r²SCAN": -1.57, "RPBE": -1.75, "PBEsol": -1.61}, {"member": "bare W(110)", "note": "2p3/2 of Si in SiH4, bonded to 4 H, and to 3 W of the surface; counted from free SiH4's Si bonded to 4 H; its own record has a doubt; its sort is unchecked against measurements", "r²SCAN": -2.0, "RPBE": -2.21, "PBEsol": -1.96}, {"member": "bare TiN(100)", "note": "2p3/2 of Si in SiH4, bonded to 4 H, and to N of the surface; counted from free SiH4's Si bonded to 4 H; its sort is unchecked against measurements", "r²SCAN": -2.92, "RPBE": -3.12, "PBEsol": -2.91}, {"member": "hydroxylated monoclinic HfO₂(-111), with 2.3 terminal OH and 2.3 bridging OH per nm²", "note": "2p3/2 of Si in SiH4, bonded to 4 H, and to O of the surface; counted from free SiH4's Si bonded to 4 H; its sort is unchecked against measurements", "r²SCAN": -1.13, "HSE06": -1.04, "PBEsol": -1.23}], "agreement": {"margin": 0.1, "all methods": {"on_each_member's_sign": {"agree": 6, "disagree": 0}, "on_each_pair's_order": {"agree": 14, "disagree": 0, "too_close_to_tell": 1}}, "PBEsol against r²SCAN": {"on_each_member's_sign": {"agree": 6, "disagree": 0}, "on_each_pair's_order": {"agree": 14, "disagree": 0, "too_close_to_tell": 1}, "mean_difference": 0.025, "mean_absolute_difference_as_percent_of_the_mean_size": 3.5, "mean_absolute_difference_in_changes_between_members_as_percent_of_their_mean_size": 14.7}, "RPBE against r²SCAN": {"on_each_member's_sign": {"agree": 5, "disagree": 0}, "on_each_pair's_order": {"agree": 10, "disagree": 0}, "mean_difference": -0.192, "mean_absolute_difference_as_percent_of_the_mean_size": 8.7, "mean_absolute_difference_in_changes_between_members_as_percent_of_their_mean_size": 5.5}}}, {"quantity": "shift from the substrate's own line, of a surface atom that the species has changed, in eV", "methods_and_checks": ["Plane-wave PAW DFT in VASP 6.6.1, as the difference of total energies with and without a core hole, corrected on a surface for the hole's periodic images. Each functional takes the same structure, which r²SCAN+rVV10 in our DFT code relaxed, mostly from a learned potential's proposal. Each element's binding energies are tied to one measured line, so the functionals' agreement on their size shows little, and it's their changes between members that test them. The runs have a frozen core, and on our test molecules r²SCAN's 2p shifts of Al, Si, P and S were on average 6 to 7% larger than all-electron PySCF's, by up to 0.6 eV, and some metals' were off by as large a share or more. A small shift whose initial- and final-state parts nearly cancel can be off by a larger one. A member with unlike atoms of an element gives the sort that its note names. Unless the quantity names an element, that atom can be of another element from one member to the next, as the one that binds comes first. Outside metals each face has its own zero, its vacuum level, so a change of binding energy between faces includes that of their potentials, and spectra wouldn't show it as it stands. Members can differ in their site and coverage, and their own records have the known errors."], "members": [{"member": "bare Cu(111)", "note": "2p3/2 of surface Cu bonded to H and 9 Cu, and to Si of the species; its sort is unchecked against measurements", "r²SCAN": 0.53, "RPBE": 0.52, "PBEsol": 0.54}, {"member": "bare Mo(110)", "note": "3d5/2 of surface Mo bonded to H and 10 Mo, and to Si of the species; its own record has a doubt; its sort is unchecked against measurements", "r²SCAN": -0.23, "RPBE": -0.23, "PBEsol": -0.25}, {"member": "Mo(110), with half a layer of O in threefold hollows (2×1)", "note": "3d5/2 of surface Mo bonded to H, O and 10 Mo; its sort is unchecked against measurements", "r²SCAN": 0.15, "RPBE": 0.11, "PBEsol": 0.11}, {"member": "bare W(110)", "note": "4f7/2 of surface W bonded to H and 10 W, and to Si of the species; its own record has a doubt; its sort is unchecked against measurements", "r²SCAN": -0.31, "RPBE": -0.29, "PBEsol": -0.29}, {"member": "bare TiN(100)", "note": "1s of surface N bonded to 5 Ti, and to Si of the species; its sort is unchecked against measurements", "r²SCAN": 0.3, "RPBE": 0.26, "PBEsol": 0.24}, {"member": "hydroxylated monoclinic HfO₂(-111), with 2.3 terminal OH and 2.3 bridging OH per nm²", "note": "1s of surface O bonded to 3 Hf, and to Si of the species; its sort is unchecked against measurements", "r²SCAN": 0.94, "HSE06": 0.94, "PBEsol": 0.86}], "agreement": {"margin": 0.1, "all methods": {"on_each_member's_sign": {"agree": 6, "disagree": 0}, "on_each_pair's_order": {"agree": 14, "disagree": 0, "too_close_to_tell": 1}}, "PBEsol against r²SCAN": {"on_each_member's_sign": {"agree": 6, "disagree": 0}, "on_each_pair's_order": {"agree": 14, "disagree": 0, "too_close_to_tell": 1}, "mean_difference": -0.0283, "mean_absolute_difference_as_percent_of_the_mean_size": 9.3, "mean_absolute_difference_in_changes_between_members_as_percent_of_their_mean_size": 8.4}, "RPBE against r²SCAN": {"on_each_member's_sign": {"agree": 5, "disagree": 0}, "on_each_pair's_order": {"agree": 9, "disagree": 0, "too_close_to_tell": 1}, "mean_difference": -0.014, "mean_absolute_difference_as_percent_of_the_mean_size": 7.2, "mean_absolute_difference_in_changes_between_members_as_percent_of_their_mean_size": 7.2}}}]}